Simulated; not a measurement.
{"property": "core-level binding energies and their shifts (XPS)", "surface": "bare Ir(111)", "species": "RuCp2 (bis(cyclopentadienyl)ruthenium), adsorbed whole. Its Ru is bonded to 4 Ir of the surface; 4 of its C are each bonded to 1 Ir of the surface. Within the adsorbate 4 Ru–C bonds opened.", "structure_from": "r²SCAN+rVV10 in our DFT code relaxed it, after a search with a learned potential. It's the lowest structure found in which the adsorbate stays whole, but the search also met a lower product of a reaction. In that functional it lies at -2.43 eV from the clean slab and the free adsorbate.", "series": ["Core levels after adsorption of compounds of Ru on bare Ir(111), changing the ligands", "Core levels after adsorption of the compounds MCp2 on bare Ir(111), changing the central atom M", "Core levels after adsorption of RuCp2 on the close-packed faces of bare metals, changing the metal"], "slab": "The slab was cut from the bulk crystal, with 4 atomic layers. The lowest 2 are held at the bulk's places. Here its cell has 64 Ir, Ru, 10 C and 10 H in all, on 1.02 nm², which makes 0.98 of the added species per nm².", "definition": "A binding energy is the energy that takes one electron out of that atom's core shell, with the other electrons relaxed and the nuclei held, as in the main line of an X-ray photoelectron spectrum (XPS). It counts from the Fermi level. For a shift from a gas, the clean face's work function is added. A shift is this line less the other, so that a positive one is a higher binding energy. Its initial-state part is the change in the depth of the shell's Kohn–Sham level without a hole, and its final-state part is the rest, which is negative where the hole is better screened. Satellites, multiplets and vibrations are left out.", "method": "Plane-wave PAW DFT in VASP 6.6.1, in r²SCAN, RPBE and PBEsol, all on that one structure, with a cutoff of 450 eV, real-space projectors, Gaussian smearing of 0.15 eV, a shifted 3×3 mesh, and the Coulomb kernel cut off across the vacuum. The PAW files are Ir, Ru, C and H. Each energy is the difference of two self-consistent total energies, with and without the hole (ΔSCF). The hole is spherical and has no spin, and the rest of the core is frozen. The runs have no spin. The electron goes to the Fermi level. Our own classical correction, for a charge and its mirror image with the calculated dipole, takes out the repulsion of the hole's periodic images. Charges are Bader's, from critic2, and count the hole's own. They're only a rough guide to a shift, since a hole makes its atom's basin swell, and the border between two atoms of one element moves easily. So a species' gain of Bader electrons overstates what the hole draws from the slab, most of all where its atom is bonded to the surface. A bond here is a distance within about 0.4 Å of the sum of two covalent radii.", "scale": "The calculation gives only differences, so each functional is made to match one measured line of each element, which no shift depends on: Ru 3d5/2 at 280 eV from the Fermi level in ruthenium (as given by the X-Ray Data Booklet); C 1s at 290.84 eV in CH4 gas (as given by Wang and Chong, 2025); Ir 4f7/2 at 60.8 eV from the Fermi level in iridium (as given by the X-Ray Data Booklet).", "known_errors": "Our lab check was on faces of metals, clean and with atoms or small molecules. r²SCAN missed 19 measured shifts of the substrate's own top atoms by 0.07 eV on average, or 20% of their mean size (RPBE by 0.06 eV and PBEsol by 0.06 eV), and by 0.1 at most, and had the right sign in 15 of the 15 of 0.2 eV or more. It missed 34 binding energies by 0.20 eV on average, or 0.05% (RPBE by 0.26 eV and PBEsol by 0.27 eV), and by 0.7 at most. In a change of those from one species or surface to another it missed by 0.29 eV, or 23% of the changes' mean size. That met our own marks. It had no case like this one, with such a species on this sort of substrate, so these values' errors may be larger. A transition metal's own line in a compound is less sure: r²SCAN missed 6 measured shifts of Ti, Cr, Fe and Co between gases by 0.45 eV on average, or 18% (HSE06 by 0.30 eV). The scale of Ru is set in a metallic crystal, and carries over to other materials less well. On such scales r²SCAN's binding energies of gases were off from measurements by -0.1 to +0.1 eV for Sn, -1.2 to -0.3 eV for Ti, -1.1 to -0.3 eV for Cr, +0.3 to +0.4 eV for Fe and +0.2 to +0.9 eV for Co (at most 0.3%), and no other element was tested. A distance between such a line and another element's has that error too, and shifts between like compounds should be surer. On the molecules by which we chose the PAW files, r²SCAN's shifts differed on average from those of all-electron PySCF, whose whole core relaxes, by 0.34 eV for Ru (5%; 3 molecules; 0.07 eV in the final-state part alone) and 0.05 eV for C (1%; 10 molecules; 0.03 eV in the final-state part alone). No all-electron calculation has tested the frozen core of Ir. In tests on Al, Cu or Ru, a line moved by 0.02 eV on average and 0.07 at most with the holes twice as far apart, at the same coverage (6 holes, in PBEsol); by 0.01 eV on average and 0.02 at most with a finer k-mesh (6 holes, in PBEsol); by 0.04 eV on average and 0.14 at most with a cutoff of 600 eV and exact projectors (6 holes, in r²SCAN). At the top of a tall species the holes' distance moved one by 0.11 eV. No thicker slab of a metal was tested. No shift of a surface species from a free molecule was checked against measurements, and such a one also has the error of the face's vacuum level. The lines are for this coverage, and include the field of the species in the other cells. In three PBEsol tests outside metals, a quarter of the coverage moved a line by 0.14 to 0.37 eV, or 14 to 27% of the species' change to the vacuum level. A line also depends on its structure: bonds 0.02 Å shorter moved one molecule's Hf 4f by 0.22 eV.", "doubts_on_the_structure": ["It counts as whole, but has 4 Ru–C bonds stretched by over 18%, and so has gone part of the way to a reaction."], "substrate": {"about": "Its own lines are of a hole in a supercell of 64 atoms of the bulk crystal, at the slab's calculated lattice. The scales' crystals have lattices of their own, so even a pure metal's line can differ a little from the one that sets its scale.", "binding_energy_eV": {"Ir 4f7/2": {"r²SCAN": 60.81, "RPBE": 60.81, "PBEsol": 60.81}}, "clean_face's_work_function_eV": {"r²SCAN": 5.56, "RPBE": 5.35, "PBEsol": 5.64}, "work_function_with_the_species_in_r²SCAN_eV": 3.89}, "lines": [{"line": "Ru 3d5/2", "atom": "Ru1", "which_is": "Ru in RuCp2, bonded to 6 C, and to 4 Ir of the surface", "atoms_like_it_with_itself": 1, "bond_lengths_ang": {"C": [2.16, 2.21, 2.23, 2.24, 2.29, 2.29], "surface Ir": [2.53, 2.55, 2.97, 3.23]}, "height_over_the_clean_face's_outermost_heavy_atom_ang": 2.1, "binding_energy_eV": {"r²SCAN": 279.94, "RPBE": 279.9, "PBEsol": 279.88}, "shifts": [{"from": "free RuCp2's Ru bonded to 10 C", "eV": {"r²SCAN": -0.27, "RPBE": -0.41, "PBEsol": -0.19}, "initial-state_part_in_r²SCAN_eV": 2.81, "final-state_part_in_r²SCAN_eV": -3.08}], "in_r²SCAN": {"bader_charge_without_and_with_the_hole_e": [0.54, 0.18], "species'_gain_of_bader_electrons_with_the_hole": 1.14, "correction_for_the_hole's_images_already_included_eV": 0.0}}, {"line": "C 1s", "atom": "C2", "which_is": "C in RuCp2, bonded to H and 2 C, and to Ir of the surface", "atoms_like_it_with_itself": 3, "bond_lengths_ang": {"H": [1.09], "C": [1.48, 1.51], "surface Ir": [2.1]}, "height_over_the_clean_face's_outermost_heavy_atom_ang": 2.1, "binding_energy_eV": {"r²SCAN": 283.64, "RPBE": 283.72, "PBEsol": 283.82}, "shifts": [{"from": "free RuCp2's C bonded to H, 2 C and Ru", "eV": {"r²SCAN": -0.89, "RPBE": -0.95, "PBEsol": -0.76}, "initial-state_part_in_r²SCAN_eV": 1.62, "final-state_part_in_r²SCAN_eV": -2.51}], "in_r²SCAN": {"bader_charge_without_and_with_the_hole_e": [-0.07, -1.05], "species'_gain_of_bader_electrons_with_the_hole": 0.94, "range_of_the_like_atoms'_initial-state_shifts_from_this_one_eV": [-0.04, 0.23], "correction_for_the_hole's_images_already_included_eV": 0.0}}, {"line": "C 1s", "atom": "C3", "which_is": "C in RuCp2, bonded to H and 2 C, and to Ir of the surface", "atoms_like_it_with_itself": 1, "bond_lengths_ang": {"H": [1.09], "C": [1.44, 1.48], "surface Ir": [2.23]}, "height_over_the_clean_face's_outermost_heavy_atom_ang": 2.1, "binding_energy_eV": {"r²SCAN": 284.18, "RPBE": 284.22, "PBEsol": 284.32}, "shifts": [{"from": "free RuCp2's C bonded to H, 2 C and Ru", "eV": {"r²SCAN": -0.34, "RPBE": -0.45, "PBEsol": -0.25}, "initial-state_part_in_r²SCAN_eV": 2.26, "final-state_part_in_r²SCAN_eV": -2.6}], "in_r²SCAN": {"bader_charge_without_and_with_the_hole_e": [-0.13, -1.15], "species'_gain_of_bader_electrons_with_the_hole": 0.91, "correction_for_the_hole's_images_already_included_eV": 0.0}}, {"line": "C 1s", "atom": "C4", "which_is": "C in RuCp2, bonded to H, 2 C and Ru", "atoms_like_it_with_itself": 1, "bond_lengths_ang": {"H": [1.1], "C": [1.5, 1.5], "Ru": [2.16]}, "height_over_the_clean_face's_outermost_heavy_atom_ang": 2.7, "binding_energy_eV": {"r²SCAN": 283.49, "RPBE": 283.58, "PBEsol": 283.71}, "shifts": [{"from": "free RuCp2's C bonded to H, 2 C and Ru", "eV": {"r²SCAN": -1.03, "RPBE": -1.08, "PBEsol": -0.86}, "initial-state_part_in_r²SCAN_eV": 1.54, "final-state_part_in_r²SCAN_eV": -2.57}], "in_r²SCAN": {"bader_charge_without_and_with_the_hole_e": [-0.11, -1.03], "species'_gain_of_bader_electrons_with_the_hole": 0.9, "correction_for_the_hole's_images_already_included_eV": -0.01}}, {"line": "C 1s", "atom": "C5", "which_is": "C in RuCp2, bonded to H, 2 C and Ru", "atoms_like_it_with_itself": 5, "bond_lengths_ang": {"H": [1.08], "C": [1.42, 1.44], "Ru": [2.24]}, "height_over_the_clean_face's_outermost_heavy_atom_ang": 4.3, "doubt": "The hole draws much of an electron from the slab, although it lies over 4 Å above the surface. That state may be weak in a spectrum, whose main line would then lie higher.", "binding_energy_eV": {"r²SCAN": 284.56, "RPBE": 284.56, "PBEsol": 284.64}, "shifts": [{"from": "free RuCp2's C bonded to H, 2 C and Ru", "eV": {"r²SCAN": 0.04, "RPBE": -0.1, "PBEsol": 0.07}, "initial-state_part_in_r²SCAN_eV": 2.19, "final-state_part_in_r²SCAN_eV": -2.15}], "in_r²SCAN": {"bader_charge_without_and_with_the_hole_e": [-0.09, -1.23], "species'_gain_of_bader_electrons_with_the_hole": 0.88, "range_of_the_like_atoms'_initial-state_shifts_from_this_one_eV": [-0.04, 0.03], "correction_for_the_hole's_images_already_included_eV": -0.04}}, {"line": "Ir 4f7/2", "atom": "Ir6", "which_is": "surface Ir bonded to 9 Ir, and to 2 C of the species", "atoms_like_it_with_itself": 1, "bond_lengths_ang": {"Ir": "2.70 to 2.82", "species C": [2.15, 2.23]}, "height_over_the_clean_face's_outermost_heavy_atom_ang": 0.1, "binding_energy_eV": {"r²SCAN": 60.66, "RPBE": 60.66, "PBEsol": 60.65}, "shifts": [{"from": "the substrate's own line", "eV": {"r²SCAN": -0.15, "RPBE": -0.15, "PBEsol": -0.16}, "initial-state_part_in_r²SCAN_eV": -0.35, "final-state_part_in_r²SCAN_eV": 0.2}], "in_r²SCAN": {"bader_charge_without_and_with_the_hole_e": [0.05, -0.11], "correction_for_the_hole's_images_already_included_eV": 0.0}}, {"line": "Ir 4f7/2", "atom": "Ir7", "which_is": "surface Ir bonded to 9 Ir, and to C and Ru of the species", "atoms_like_it_with_itself": 1, "bond_lengths_ang": {"Ir": "2.69 to 2.86", "species C": [2.15], "species Ru": [2.97]}, "height_over_the_clean_face's_outermost_heavy_atom_ang": 0.2, "binding_energy_eV": {"r²SCAN": 60.41, "RPBE": 60.43, "PBEsol": 60.44}, "shifts": [{"from": "the substrate's own line", "eV": {"r²SCAN": -0.4, "RPBE": -0.38, "PBEsol": -0.37}, "initial-state_part_in_r²SCAN_eV": -0.52, "final-state_part_in_r²SCAN_eV": 0.12}], "in_r²SCAN": {"bader_charge_without_and_with_the_hole_e": [0.01, -0.14], "correction_for_the_hole's_images_already_included_eV": 0.0}}, {"line": "Ir 4f7/2", "atom": "Ir8", "which_is": "surface Ir bonded to 9 Ir, and to Ru of the species", "atoms_like_it_with_itself": 3, "bond_lengths_ang": {"Ir": "2.66 to 2.81", "species Ru": [2.55]}, "height_over_the_clean_face's_outermost_heavy_atom_ang": 0.0, "binding_energy_eV": {"r²SCAN": 60.47, "RPBE": 60.48, "PBEsol": 60.49}, "shifts": [{"from": "the substrate's own line", "eV": {"r²SCAN": -0.34, "RPBE": -0.33, "PBEsol": -0.32}, "initial-state_part_in_r²SCAN_eV": -0.33, "final-state_part_in_r²SCAN_eV": -0.01}], "in_r²SCAN": {"bader_charge_without_and_with_the_hole_e": [-0.1, -0.26], "range_of_the_like_atoms'_initial-state_shifts_from_this_one_eV": [-0.12, 0.1], "correction_for_the_hole's_images_already_included_eV": 0.0}}, {"line": "Ir 4f7/2", "atom": "Ir9", "which_is": "surface Ir bonded to 9 Ir, and to C of the species", "atoms_like_it_with_itself": 1, "bond_lengths_ang": {"Ir": "2.70 to 2.78", "species C": [2.1]}, "height_over_the_clean_face's_outermost_heavy_atom_ang": 0.1, "binding_energy_eV": {"r²SCAN": 60.5, "RPBE": 60.51, "PBEsol": 60.51}, "shifts": [{"from": "the substrate's own line", "eV": {"r²SCAN": -0.31, "RPBE": -0.3, "PBEsol": -0.3}, "initial-state_part_in_r²SCAN_eV": -0.43, "final-state_part_in_r²SCAN_eV": 0.12}], "in_r²SCAN": {"bader_charge_without_and_with_the_hole_e": [0.06, -0.11], "correction_for_the_hole's_images_already_included_eV": 0.0}}], "agreement_of_the_functionals": {"shifts_whose_sign_they_agree_on": 8, "shifts_whose_sign_they_disagree_on": 0, "other_shifts_within_0.1_eV_of_zero_in_one_or_more": 1, "their_mean_span": "0.12 eV, or 28% of the shifts' mean size"}, "clean_face's_top_atoms'_binding_energies_in_r²SCAN_eV": ["Ir bonded to 9 Ir, 0.0 Å deep: 60.34", "Ir bonded to 12 Ir, 2.2 Å deep: 60.96"], "structure": {"about": "In Å, with z along the outward normal. The atoms with lines are numbered, and the rest of the species and the slab's nearest atoms follow.", "cell_ang": [[10.844, 0.0, 0.0], [-5.422, 9.391, 0.0], [0.0, 0.0, 22.0]], "atoms": ["Ru1 0.00 0.00 0.00", "C2 2.76 -3.26 -0.06", "C3 1.52 -4.07 -0.05", "C4 0.86 -1.89 0.60", "C5 0.46 0.46 2.14", "Ir6 0.55 -3.55 -1.98", "Ir7 1.97 -1.12 -1.91", "Ir8 -0.82 -1.19 -2.10", "Ir9 3.33 -3.50 -2.07", "C 0.37 -3.23 0.14", "C 2.27 -1.83 0.09", "H -0.57 -3.63 0.51", "H 0.81 -1.89 1.69", "H 2.94 -1.16 0.61", "H 3.58 -3.58 0.58", "H 1.53 -5.13 0.20", "C -0.87 -0.05 2.03", "C -1.63 0.86 1.25", "C -0.76 1.95 0.91", "C 0.52 1.70 1.45", "H 1.28 0.00 2.66", "H -1.24 -0.98 2.44", "H -2.67 0.77 0.97", "H -1.04 2.82 0.32", "H 1.39 2.32 1.32", "Ir 1.94 -5.91 -2.15", "Ir 0.60 1.23 -2.13", "Ir 4.67 -5.85 -2.16", "Ir -2.09 -0.41 -4.30", "Ir -2.15 -3.52 -2.15", "Ir -3.50 -1.18 -2.14", "Ir 3.32 1.19 -2.15", "Ir -0.73 -2.76 -4.30", "Ir 4.64 -2.74 -4.31", "Ir -2.13 1.17 -2.13", "Ir 6.02 -3.53 -2.14", "Ir 4.68 -1.16 -2.15", "Ir -0.79 -5.89 -2.15", "Ir 1.94 -2.73 -4.27", "Ir 3.30 -5.07 -4.30", "Ir 0.60 -0.41 -4.29", "Ir 0.59 -5.08 -4.31", "Ir 3.29 -0.41 -4.30"]}, "run_times": ["the ground state of a slab in VASP, in PBEsol and then RPBE and then r²SCAN (85 atoms): 2,927 s on 16 vCPUs (Intel Xeon).", "a core hole of a slab in VASP, in PBEsol and then RPBE and then r²SCAN, 9 runs (85 atoms): 2,128 to 6,013 s each on 16 vCPUs (AMD EPYC, Intel Xeon)."]}